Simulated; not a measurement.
{"formula": "Sr2Cr(CO3)F5", "space_group": "P2_1/c", "property": "refractive index and optical absorption", "method": {"name": "r²SCAN+U by independent particles, moved to HSE06's gap, without excitons, local fields, phonons or spin–orbit coupling", "program": "dft", "known_error": "We have no test on magnets, and in our tests on 54 other crystals with direct gaps over 1.2 eV, it missed the refractive index measured below the gap by 3% on average."}, "notes": ["In a magnet one shift for all transitions is crude, and those within an ion's own shell, which colour many such crystals, are missing.", "The onsets share the error of HSE06's gap. In our tests on 44 magnetic insulators of 3d metals, HSE06 missed the measured gap, mostly an edge of absorption, by 0.7 eV on average, and was usually too wide.", "Coordinates of k are in the reciprocal axes of the conventional cell.", "The remaining notes are on the crystal's structure and ground state.", "In our tests on five chlorides and bromides, the gap in r²SCAN with a U was up to 1.5 eV too narrow. We have tested no fluoride, whose gap may be several eV too narrow.", "r²SCAN+U can choose the wrong magnetic order, or give one to a crystal that really has none."], "caution": "The crystal's structure or ground state is in some doubt; see the notes after the results.", "values": {"refractive_index_at_long_wavelengths": 1.57, "electronic_permittivity": 2.45, "refractive_index_at_589_nm": 1.58, "refractive_index_at_589_nm_by_polarisation": {"along b": 1.52, "at 33° from a": 1.59, "at 48° from c": 1.62}, "birefringence_at_long_wavelengths": 0.095, "birefringence_at_589_nm": 0.102, "abbe_number": 69, "onset_of_direct_absorption_at_1_per_μm_eV": 5.91, "onset_above_band_gap_eV": 0.08, "onset_of_direct_absorption_at_10_per_μm_eV": 6.48, "direct_absorption_at_589_nm_per_μm": 0, "efficiency_of_an_ideal_solar_cell_0.5_μm_thick_by_direct_absorption_percent": 0.0}, "structure": {"cell": {"a": 5.518, "b": 8.792, "c": 13.646, "beta": 105.71}, "sites": [["Sr", "4e", 0.1918, 0.1076, 0.4033], ["Sr", "4e", 0.1925, 0.6407, 0.4124], ["Cr", "4e", 0.3044, 0.6293, 0.6691], ["C", "4e", 0.3197, 0.1251, 0.6378], ["O", "4e", 0.0875, 0.1213, 0.5843], ["O", "4e", 0.3648, 0.1303, 0.7354], ["O", "4e", 0.4953, 0.1237, 0.5926], ["F", "4e", 0.0226, 0.1289, 0.9331], ["F", "4e", 0.1688, 0.7163, 0.236], ["F", "4e", 0.1745, 0.035, 0.2289], ["F", "4e", 0.3921, 0.7162, 0.085], ["F", "4e", 0.4146, 0.0128, 0.0846]], "relaxed_in": "r²SCAN+U (U = 1 eV on Cr)", "starting_structure": "a calculated one from the Materials Project"}, "ground_state": {"method": "r²SCAN+U", "program": "dft", "energy_above_hull_meV_per_atom": 0, "magnetic_order": "ferromagnetic", "kind_of_order_is_decided_in_this_method": false}, "notes_on_the_results": {"notes": ["Every transition is moved up by 1.67 eV, which makes the least direct gap 5.86 eV, as in HSE06. The band gap in HSE06 is 5.84 eV, and without phonons nothing is absorbed between the two.", "The transition across r²SCAN+U's least direct gap, at a point near k = (0.34, 0, −0.53), is forbidden or nearly so: its Kane energy 2|p|²/m is under 0.01 eV. The first transition at that point whose mean Kane energy is 1 eV or more lies 1.96 eV higher.", "Some polarisation reaches 1 per μm at 5.89 eV, and at 6.02 eV all of them do, a spread of 0.14 eV. The first polarisation lies at 41° from c and the last along b, 90° apart.", "Up to 13 eV, the mean ε₂, smoothed by 0.1 eV, has peaks of 0.37 at 6.5 eV, 2.2 at 8.1 eV, 4.4 at 9.7 eV and 1.7 at 11.0 eV.", "The remaining notes are on the crystal's structure and ground state.", "The magnetic order is undecided, since the lowest states are too close to rank with confidence.", "The gap depends on the order: in r²SCAN+U and on the same k-points, another state, with opposed spins and no net moment, has a gap that is 0.08 eV wider."]}, "run_times": {"this_property": ["HSE06 single point with band energies (48 atoms, 18 k-points, bands at 10 k-points, spin-polarised): 1.8 min on 32 vCPUs (AMD EPYC).", "r²SCAN+U single point with independent-particle optics (48 atoms, 72 k-points, 36-point k-mesh for the optics, 387 bands, k·p interpolation between the k-points, spin-polarised): 3.1 min on 16 vCPUs (AMD EPYC).", "r²SCAN+U single point with independent-particle optics (48 atoms, 72 k-points, 1 k-point for the optics, 141 empty bands, spin-polarised): 2.6 min on 16 vCPUs (AMD EPYC).", "Together these used 2.5 vCPU-hours."]}}